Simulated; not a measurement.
{"formula": "Ca2Au3Ga6", "space_group": "P-62m", "property": "plasma frequency and Fermi velocity", "method": {"name": "r²SCAN", "program": "The DFT code and BoltzTraP2 26.3.1", "known_error": "In our tests on 28 metals, its plasma frequencies missed the measured ones by 13% in the median and were mostly too high, most of all in the magnets Fe and FeSn, at 1.7 and 2.6 times the measured."}, "notes": ["BoltzTraP2 interpolated the bands from 228 irreducible k-points. The sums over the Fermi surface are at 300 K, without spin–orbit coupling. The plasma frequency is Drude's, unscreened. All electrons are taken to have one mean free path λ, which isn't calculated. Correlations that make electrons heavier are left out."], "structure": {"cell": {"a": 7.812, "c": 4.189}, "sites": [["Ca", "2c", "1/3", "2/3", 0], ["Au", "3g", 0.3761, 0, 0.5], ["Ga", "3f", 0.1896, 0, 0], ["Ga", "3g", 0.6988, 0, 0.5]], "relaxed_in": "r²SCAN", "starting_structure": "a calculated one from the Alexandria database"}, "values": {"plasma_frequency_eV": 4.07, "rms_fermi_velocity_1e5_m_per_s": 6.3, "resistivity_times_mean_free_path_1e-16_ohm_m2": 20.1, "lowest_plasma_frequency_eV": 3.47, "highest_plasma_frequency_eV": 5.07, "resistivity_times_mean_free_path_along_best_axis_1e-16_ohm_m2": 12.3, "resistivity_times_mean_free_path_along_worst_axis_1e-16_ohm_m2": 29.4}, "ground_state": {"method": "r²SCAN", "program": "dft", "energy_above_hull_meV_per_atom": 9, "magnetic_order": "none"}, "notes_on_the_results": {"notes": ["The plasma frequency is 3.47 eV in the ab plane and 5.07 along c, with a root mean square of 4.07. On their own k-mesh, these sums have 0.32 states per eV and atom at the Fermi level.", "The resistivity times λ is 29.4 × 10⁻¹⁶ Ω m² in the ab plane and 12.3 along c, with a harmonic mean of 20.1."]}, "run_times": {"this_property": ["r²SCAN single point with band energies (11 atoms, 250 k-points, bands at 42 k-points): 35 s on 4 vCPUs (AMD EPYC).", "r²SCAN single point with band energies, 4 runs (11 atoms, 250 k-points): from 16 s (bands at 108 k-points) to 39 s (bands at 320 k-points) on 16 vCPUs (AMD EPYC), summing to 1.9 min.", "BoltzTraP2, band interpolation and Boltzmann transport, 3 runs (11 atoms, 7 bands): from 11 s (108 irreducible k-points) to 13 s (228 irreducible k-points) on 4 vCPUs (AMD EPYC), summing to 37 s.", "Together these used 36 vCPU-minutes."]}}